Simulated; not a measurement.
{"material": "amorphous ZrO₂", "defect": "interstitial Na", "method": "These results are calculated by density functional theory, in the hybrid HSE06 unless a key names another functional. The film is modelled by 6 periodic cells, with no surface, which were chosen from 12 for a low energy and a wide gap. First the learned potential PET-MAD-S 1.6 quenched them from the melt at about 70 K/ps, with springs to keep hot anions from pairing. r²SCAN then aged each by keeping whichever of over 100 local disturbances lowered it, and r²SCAN+rVV10 relaxed it to zero stress. Plain r²SCAN then relaxed its atoms once more. Each site is a random hollow of a cell. The film only relaxes about the defect, and isn't melted or annealed with it, so an impurity that was there during growth may be bonded otherwise. The search can move the defect by a bond or more, and to another place at each charge. Our plane-wave PAW DFT code relaxed each charge at fixed volume and spin, first in r²SCAN (500 eV) from distorted starts and from the neighbouring charges' structures, and then in HSE06 (450 eV) from the best of those, at Γ. Spin–orbit coupling and zero-point motion are left out. Charged cells have Kumagai and Oba's correction, and vertical levels that of Gake et al., both in our own code, with the film's dielectric constants from perturbation theory in r²SCAN, at Γ in one to three of its cells.", "known_error": "In our tests, mostly on vacancies, H and main-group guests in oxides and nitrides, a site's thermodynamic level in HSE06 moved by 0.05 eV in VASP at the same structures (root mean square), by 0.2 in a cell four times as large, and by 0.2 with 60% more starts, which moved a mean of six sites by 0.1. Most hardly moved, and a few by 1 eV or more. Those starts moved HSE06's vertical levels by 0.4 eV, and formation energies in both HSE06 and r²SCAN by 0.2, apart from two sites in Si₃N₄. Where we compared them, HSE06's gaps of such cells lay from about 1.5 eV under measured ones (SiO₂ and AlN) to about 1 over (Nb₂O₅), so whether a level near an edge is in a real film's gap isn't settled.", "check_against_measurements": "In HSE06, eleven vertical levels in amorphous oxides were 0.9 eV from measured absorption, photoemission and detrapping energies (root mean square), which misses our bar of 0.6, though an absorption also has the attraction that these leave out. The error in a change was 1.2 eV, against 2.1 for predicting none. HSE06's thermodynamic levels in two silicate glasses failed against redox potentials in melts: under 80% of pairs were in order, and changes were worse than predicting none. A melt compensates each charge and these cells don't, and the errors follow the defect's charge, by about 1 eV for each unit.", "definitions": "A level is the Fermi level at which two relaxed charges are equal in energy, whatever barrier lies between them. A vertical level keeps the atoms of its first charge, and has no attraction between electron and hole. Each method's edges are its own highest filled and lowest empty levels of the same cell with nothing added. They can be tail states, and they and the film's own traps can lie on the miscoordinated atoms that a fast quench leaves. U is the level at which a charge gains an electron less that at which it loses one. It is given only at sites where every carrier is on or beside the defect, and the spin on the Na changes in both steps with no bond between anions made or broken, so its mean needn't be the difference of the mean levels. A carrier counts as spread if under about half of it lies in a sphere of 15 atoms' volume. So small a cell can't hold a shallow, hydrogen-like state. A state with no unpaired electron is spin-restricted. Each method has its own state of each charge, which is the lowest that it found, except that one with a spread carrier has to be 0.7 eV lower to count, and one with a carrier trapped elsewhere 0.5 eV. Charges that weren't tried can be lower, as the film itself can trap further carriers. A bond is any contact within 0.45 Å of the covalent radii's sum that no third atom bridges at over 80°. Formation energies have the Fermi level at the method's own valence edge, and exchange atoms with bcc Na. They leave out what the glass itself gained, where undoing the defect shows a gain. If the Na held all the change, its formal valence would be the charge. An atom's spin or share is that in its Voronoi cell.", "charges_tried": ["+1", "0"], "site": "1 of 6", "place_angstrom": [0.39, 7.19, 9.63], "the_host_cells_atoms_by_number_of_bonds_in_r2scan": {"O": {"2": 1, "3": 48, "4": 23}, "Zr": {"5": 1, "6": 12, "7": 23}}, "structure_before_relaxing_made_from_the_r2scan_host": {"lattice_angstrom": [[10.781, -0.243, 0.271], [-0.239, 11.402, 0.036], [0.272, 0.034, 10.858]], "positions_angstrom": {"O1": [11.08, 0.84, 10.55], "O2": [0.97, 1.37, 7.25], "O3": [10.12, 6.13, 8.56], "O4": [5.57, 4.63, 1.1], "O5": [1.54, 9.35, 1.35], "O6": [9.0, 8.12, 9.72], "O7": [5.75, 11.24, 7.45], "O8": [2.54, 5.81, 5.42], "O9": [9.94, 6.13, 0.72], "O10": [10.01, 3.56, 1.99], "O11": [0.52, 10.02, 9.43], "O12": [8.1, 4.27, 5.64], "O13": [11.04, 8.69, 3.85], "O14": [5.45, 4.95, 3.89], "O15": [10.36, 9.97, 7.36], "O16": [4.99, 7.62, 0.93], "O17": [-0.52, 7.84, 6.15], "O18": [5.62, 1.86, 1.36], "O19": [8.41, 4.07, 10.84], "O20": [6.07, 11.73, 3.92], "O21": [2.15, 5.17, 8.2], "O22": [10.06, 2.67, 4.63], "O23": [7.68, 6.67, 6.72], "O24": [0.89, 3.88, 10.21], "O25": [4.41, 1.62, 6.08], "O26": [2.54, 5.73, 0.32], "O27": [3.29, 10.88, 4.7], "O28": [9.12, -0.2, 4.6], "O29": [1.23, 0.35, 2.14], "O30": [2.76, -0.11, 10.47], "O31": [3.28, 3.02, 0.6], "O32": [5.83, 7.79, 3.59], "O33": [5.27, 1.02, 9.83], "O34": [-0.43, 5.56, 4.37], "O35": [0.93, 6.89, 2.11], "O36": [8.14, 5.87, 2.97], "O37": [4.39, 6.22, 8.71], "O38": [1.71, 8.08, 8.19], "O39": [9.53, 9.22, 1.45], "O40": [6.79, 6.54, 9.44], "O41": [3.18, 8.34, 5.77], "O42": [7.19, 1.91, 5.92], "O43": [7.02, 2.24, 8.62], "O44": [8.09, 4.61, 8.17], "O45": [1.83, 4.36, 2.76], "O46": [7.95, 9.43, 6.35], "O47": [5.34, 3.95, 9.29], "O48": [3.11, 2.7, 8.68], "O49": [8.62, 0.52, 7.54], "O50": [9.14, 12.41, 2.06], "O51": [3.34, 8.42, 10.37], "O52": [5.46, 3.86, 6.73], "O53": [7.6, 7.27, 0.99], "O54": [1.35, 13.51, 4.16], "O55": [4.26, 8.84, 8.1], "O56": [7.71, 1.47, 0.09], "O57": [8.6, 8.17, 4.15], "O58": [2.2, 3.26, 6.22], "O59": [4.01, -0.4, 2.04], "O60": [6.9, -1.09, 1.78], "O61": [2.76, 11.06, 7.49], "O62": [4.19, 2.66, 3.62], "O63": [8.66, 10.75, 9.94], "O64": [9.89, 2.33, 8.91], "O65": [3.8, 6.16, 2.57], "O66": [6.35, 9.64, 9.93], "O67": [5.17, 6.74, 6.21], "O68": [7.3, 2.79, 3.3], "O69": [0.91, -0.24, 4.74], "O70": [3.38, 8.62, 3.16], "O71": [10.54, 3.9, 6.92], "O72": [5.75, 9.67, 5.21], "Zr73": [6.19, 6.28, 2.16], "Zr74": [4.95, 2.17, 7.93], "Zr75": [7.76, 9.18, 0.33], "Zr76": [7.16, 0.15, 9.12], "Zr77": [3.02, 6.83, 7.28], "Zr78": [8.75, 6.02, 10.06], "Zr79": [9.77, 7.43, 2.54], "Zr80": [0.27, 10.77, 0.55], "Zr81": [10.62, 0.96, 3.77], "Zr82": [2.57, 9.82, 9.11], "Zr83": [2.13, -1.22, 3.24], "Zr84": [5.73, 3.05, 4.8], "Zr85": [5.13, 9.99, 3.16], "Zr86": [10.4, 0.12, 8.64], "Zr87": [6.22, 5.5, 7.68], "Zr88": [3.86, 4.08, 2.33], "Zr89": [1.07, 3.33, 8.03], "Zr90": [9.64, 2.4, 0.26], "Zr91": [5.27, 7.92, 9.79], "Zr92": [7.38, -0.11, 5.74], "Zr93": [3.96, 6.89, 4.46], "Zr94": [7.01, 7.96, 5.35], "Zr95": [8.51, 2.8, 7.26], "Zr96": [2.76, 7.63, 1.37], "Zr97": [10.51, 8.19, 8.39], "Zr98": [3.4, 4.5, 9.7], "Zr99": [1.14, 4.1, 4.72], "Zr100": [0.68, 5.1, 1.08], "Zr101": [4.07, 1.07, 11.47], "Zr102": [4.12, 10.05, 6.43], "Zr103": [8.82, 4.11, 3.72], "Zr104": [6.63, 3.13, 10.69], "Zr105": [2.4, 1.22, 5.74], "Zr106": [7.3, 1.0, 2.21], "Zr107": [9.49, 5.68, 6.56], "Zr108": [9.9, 9.42, 5.4], "Na109": [0.39, 7.19, 9.63]}}, "gap_in_hse06_ev": 5.28, "gap_in_r2scan_ev": 4.11, "levels": [{"charges": "+1/0", "above_valence_edge_in_hse06_ev": 4.57, "below_conduction_edge_in_hse06_ev": 0.71, "above_valence_edge_in_r2scan_ev": 3.72, "notes_on_hse06": ["Here a carrier lies mainly on the film's atoms beyond the defect's first neighbours at charge 0, in a trap that the film has anyway or that the defect made."]}], "states_in_hse06": [{"charge": "+1", "unpaired_electrons": 0, "lowest_of_the_charges_tried_at_fermi_levels": "below 4.57 eV", "formation_energy_in_r2scan_ev": -3.4, "correction_included_in_hse06_ev": 0.19, "bonds_of_the_added_Na": "O at 2.21, O at 2.23, O at 2.25, O at 2.29, O at 2.33, O at 2.69 Å", "unpaired_electrons_tried_in_either_method": [0], "starts": {"HSE06": 1, "r²SCAN": 7}, "largest_force_ev_per_angstrom": 0.024, "relaxed_positions_of_atoms_that_moved_over_0.15_angstrom": {"Zr100": [0.7, 5.03, 1.23], "Na109": [1.11, 6.52, 9.66]}}, {"charge": "0", "unpaired_electrons": 1, "carriers": "some trapped elsewhere in the film", "lowest_of_the_charges_tried_at_fermi_levels": "above 4.57 eV", "formation_energy_in_r2scan_ev": 0.32, "bonds_of_the_added_Na": "O at 2.21, O at 2.24, O at 2.25, O at 2.26, O at 2.31, O at 2.67 Å", "atoms_with_most_spin": [{"atom": "Zr79", "spin": 0.32, "from_the_added_atom_angstrom": 4.1, "bonds": "O at 2.06, O at 2.15, O at 2.23, O at 2.26, O at 2.29, O at 2.32, O at 2.86 Å"}, {"atom": "Zr100", "spin": 0.23, "from_the_added_atom_angstrom": 2.9, "bonds": "O at 2.03, O at 2.06, O at 2.12, O at 2.15, O at 2.16, O at 2.24 Å"}, {"atom": "Zr103", "spin": 0.1, "from_the_added_atom_angstrom": 5.8, "bonds": "O at 2.03, O at 2.08, O at 2.09, O at 2.12, O at 2.15, O at 2.16 Å"}], "other_minima": [{"uncorrected_energy_over_this_in_hse06_ev": 0.17, "unpaired_electrons": 1}], "unpaired_electrons_tried_in_either_method": [1], "starts": {"HSE06": 3, "r²SCAN": 14}, "largest_force_ev_per_angstrom": 0.016, "relaxed_positions_of_atoms_that_moved_over_0.15_angstrom": {"O53": [7.51, 7.22, 0.88], "Zr79": [9.86, 7.29, 2.64], "Zr100": [0.64, 5.06, 1.27], "Na109": [1.1, 6.51, 9.66]}}]}